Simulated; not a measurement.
{"formula": "Ir5CuZn6", "space_group": "Cmmm", "property": "orbital make-up of the electronic states", "method": {"name": "r²SCAN, with Löwdin's projections of the states", "program": "our DFT code", "known_error": "In our tests on 61 crystals, our DFT code and VASP agreed within 0.05 eV on a centre and 1 point on a share nine times in ten, but another choice of orbitals often changes a share by 10 to 60% of itself, and typically moves a centre by 0.1 eV, or by 0.3 for an early metal's d and 0.7 for a metal's p."}, "notes": ["Our DFT code projects the states on free atoms' orbitals, made orthogonal by Löwdin's method, and our own script averages over energy, so counts and shares are approximate.", "A shell's centre is the mean energy of the middle 80% of its filled states, over all its element's atoms, and its marks are the means around their 10% and 90% points. Its count includes its share of the bonds, so a formally empty shell has one too.", "In our tests against measurement (in arXiv:1505.05245 and arXiv:2007.11150), r²SCAN put the d states of Zn and Cd 1.6 to 3.2 eV too high.", "Energies are from the Fermi level, and states are counted down to −12 eV, or −17 for Zn 3d. A shell may have gaps between its marks, so its centre is a mean and needn't be a level. Weight in a distant band can pull a mark far out, and the centre too.", "Densities of states are of both spins, and are converged to about 5%, except beside narrow peaks and in dips. Those at the Fermi level are averaged over about 0.1 eV, so beside a steep edge they take in its tail.", "The rest of the states lies in shells that aren't named, such as most elements' outer s, or in no orbital, as between the atoms. Most metals' empty p shells aren't projected on, so their neighbours' counts and shares take in part of that weight.", "These states are calculated without spin–orbit coupling, which would split Ir 5d."], "structure": {"cell": {"a": 4.206, "b": 12.619, "c": 6.052}, "sites": [["Ir", "2a", 0, 0, 0], ["Ir", "4i", 0, 0.3358, 0], ["Ir", "4j", 0, 0.3352, 0.5], ["Cu", "2d", 0, 0, 0.5], ["Zn", "4l", 0, 0.5, 0.2534], ["Zn", "8n", 0, 0.1665, 0.2499]], "relaxed_in": "r²SCAN", "starting_structure": "a calculated one from the Alexandria database"}, "values": {"filled_shells": {"Ir 5d": {"electrons_per_atom": 8.5, "centre_eV": -2.31, "lower_mark_eV": -5.6, "upper_mark_eV": -0.5}, "Cu 3d": {"electrons_per_atom": 9.8, "centre_eV": -2.91, "lower_mark_eV": -4.1, "upper_mark_eV": -1.9}, "Zn 3d": {"electrons_per_atom": 10.0, "centre_eV": -6.96, "lower_mark_eV": -7.5, "upper_mark_eV": -5.8}}, "states_at_the_fermi_level_per_eV_per_atom": 0.49, "mean_states_per_eV_per_atom_in_ranges_from_the_fermi_level": {"−1.5 to 0 eV": 1.02, "−0.3 to 0 eV": 0.69, "0 to 0.3 eV": 0.33, "0 to 1.5 eV": 0.23}, "shares_at_the_fermi_level_percent": {"Ir 5d": 73, "Zn 3d": 3, "Cu 3d": 2, "the rest": 21}, "states_at_the_fermi_level_per_eV_per_atom_of_its_element": {"Ir 5d": 0.86, "Cu 3d": 0.14, "Zn 3d": 0.029}}, "ground_state": {"method": "r²SCAN", "program": "our DFT code", "energy_above_hull_meV_per_atom": 40, "magnetic_order": "none"}, "notes_on_the_results": {"notes": ["Within 1.5 eV of the Fermi level the density of states, per eV and atom and averaged over about 0.1 eV, is highest (1.19) at −0.70 eV. Within 1.5 eV of the Fermi level it is lowest (0.16) at +0.65 eV."]}, "run_times": {"this_property": ["Our DFT code, r²SCAN single point with density of states (12 atoms, 486 k-points, 3,179-point k-mesh for the density of states): 30 s on 16 vCPUs (AMD EPYC)."]}}